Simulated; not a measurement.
{"formula": "La0.5Y0.5ScO3", "space_group": "Pnma", "property": "random alloy", "of": {"alloy": "La1-xYxScO3", "x": 0.5}, "method": {"name": "r²SCAN on a special quasirandom cell of 120 atoms, at 0 K and without the entropy of mixing; the gap is HSE06's without spin–orbit coupling, self-consistent on one k-point, plus what a dense mesh adds in the end members, and with degenerate band edges averaged", "program": "The DFT code, and icet 4.0 for the arrangement", "known_error": "In our tests on 19 crystals other than halides to which it gave over 6 eV, HSE06 missed the measured gap, mostly an edge of absorption, by 0.65 eV on average, and was usually too narrow; in 15 alloys, mostly of tetrahedral semiconductors, its bowing was 0.2 eV off on average."}, "notes": ["A point with no name holds a band edge of an end member, and in the alloy may lie on a valley's slope.", "Coordinates of k are in the reciprocal axes of the conventional cell."], "values": {"band_gap_eV": 6.01, "band_gap_with_spin_orbit_eV": 6.0, "gap_type": "direct", "valence_top_at": "Γ", "conduction_bottom_at": "Γ", "gaps_to_the_conduction_edge_at_other_points_eV": {"near k = (0.05, 0.04, 0.25)": 6.07, "zone-boundary point k = (0.5, 0, 0.5)": 6.42}, "bowing_at_this_x_eV": 0.3, "end_members_gaps_in_this_structure_eV": {"LaScO3": 5.85, "YScO3": 6.33}, "mixing_energy_meV_per_atom": 12.6, "interaction_parameter_eV_per_shared_site": 0.252, "formation_energy_eV_per_atom": -3.83, "density_g_per_cm3": 5.36, "volume_Å3_per_atom": 12.82, "volume_above_vegards_law_percent": 0.3}, "structure": {"cell": {"a": 5.764, "b": 8.009, "c": 5.552}, "sites": [[{"La": 0.5, "Y": 0.5}, "4c", 0.054, 0.25, 0.4836], ["Sc", "4a", 0, 0, 0], ["O", "4c", 0.4552, 0.25, 0.6142], ["O", "8d", 0.2001, 0.5608, 0.6988]], "relaxed_in": "r²SCAN", "starting_structure": "one between the relaxed LaScO3 and YScO3, both begun in the structure of LaScO3, which is a measured one from the Crystallography Open Database"}, "ground_state": {"method": "r²SCAN", "program": "dft", "energy_above_hull_meV_per_atom": 20}, "notes_on_the_results": {"notes": ["Among measured and predicted phases the hull is of LaScO3 (Pnma), Y3ScO6 (R-3) and Sc2O3 (Ia-3), and lies 7 meV per atom below the end members in this structure, from which the mixing energy is taken.", "The structure is the supercell's average, in LaScO3's symmetry, and the atoms lie up to 0.20 Å from its sites. A learned potential took the relaxation's first steps, and DFT finished it.", "The formation energy is relative to double hcp La, hcp Y (ferromagnetic in r²SCAN, unlike the real metal; the moments lower that metal by about 40 meV per Y atom), hcp Sc (ferromagnetic in r²SCAN, unlike the real metal; the moments lower that metal by about 40 meV per Sc atom) and O₂ molecules."]}, "run_times": {"this_property": ["r²SCAN single point, 2 runs (20 atoms): 14 s (36 k-points, spin-polarised) and 15 s (150 k-points) on 4 vCPUs (AMD EPYC).", "r²SCAN relaxation (20 atoms, 36 k-points, 5 steps): 15 s on 4 vCPUs (AMD EPYC).", "r²SCAN single point with band energies (20 atoms, 36 k-points, bands at 72 k-points): 9 s on 16 vCPUs (AMD EPYC).", "r²SCAN single point with band energies, 2 runs (20 atoms, 36 k-points): 11 s (bands at 15 k-points) and 14 s (bands at 19 k-points) on 4 vCPUs (AMD EPYC).", "The learned potential PET-MAD, first guess at the structure, which DFT may not use (20 atoms): 13 s on 4 vCPUs (Intel Xeon).", "r²SCAN single point, 5 runs (20 atoms): from 13 s (48 k-points) to 20 s (36 k-points, spin-polarised) on 4 vCPUs (AMD EPYC), summing to 86 s.", "r²SCAN relaxation, 2 runs (20 atoms): 15 s (24 k-points, 5 steps) and 17 s (36 k-points, 4 steps) on 4 vCPUs (AMD EPYC).", "r²SCAN relaxation (120 atoms, 2×2×2 k-mesh, 5 steps): 73 s on 16 vCPUs (AMD EPYC).", "r²SCAN single point with band energies, 2 runs: 6 s (20 atoms, 36 k-points, bands at 70 k-points) and 46 s (120 atoms, 1 k-point, bands at 7 k-points) on 16 vCPUs (AMD EPYC).", "r²SCAN single point with band energies, 3 runs (20 atoms, bands at 4 k-points): from 4 s (6 k-points) to 9 s (36 k-points) on 4 vCPUs (AMD EPYC), summing to 17 s.", "The learned potential PET-MAD, relaxations of the shaken end members, with the choice of their supercell (120 atoms): 41 s on 4 vCPUs (Intel Xeon).", "HSE06 single point with band energies, 4 runs (20 atoms, bands at 4 k-points): from 13 s (24 k-points) to 23 s (6 k-points) on 16 vCPUs (AMD EPYC), summing to 73 s.", "icet and the learned potential PET-MAD, search for a special quasirandom structure, and its relaxation to start DFT from (120 atoms): 41 s on 4 vCPUs (Intel Xeon).", "r²SCAN+SOC single point with band energies, 2 runs (20 atoms, 6 k-points, bands at 4 k-points): 19 to 21 s each on 4 vCPUs (AMD EPYC).", "HSE06 single point with unfolded bands (120 atoms, 1 k-point, bands at 4 k-points): 45 min on 16 vCPUs (AMD EPYC).", "Together these used 13 vCPU-hours.", "Its runs, timed or not, include those on its pure end members."]}}